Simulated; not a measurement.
{"formula": "FeRhAs", "space_group": "P2_1/m", "property": "relaxed structure and formation energy", "method": {"name": "r²SCAN", "program": "dft", "known_error": "On magnetic metals in our tests, it missed measured formation enthalpies by 0.08 eV per atom and volumes by 2% on average. Its competing phases and elements may have used any of our builds. Put on one zero, their energies agreed within 0.13 meV per atom in nine of ten, but about one magnetic run in fifty ended in another state."}, "notes": ["A learned potential took the relaxation's first steps, and DFT finished it. No distortion of lower symmetry was looked for, except any that an order of spins or orbitals brings, so the crystal may be unstable against one.", "The hull is built from a list of measured and predicted phases of these elements, in the same method. Most of those were relaxed by a learned potential and then loosely by DFT, which in a few left the potential's cell as it was.", "In our tests the cohesive energies of 22 transition metals missed by 0.4 eV per atom on average, and a compound carries its elements' errors in proportion.", "The states at the Fermi level are averaged over about 0.1 eV.", "r²SCAN puts the magnetic metals Cr, Fe and Co too low in energy beside many of their compounds, so one that has been made can seem unstable, most of all where that element is among its competing phases. In our tests, the formation energies of CoSb, Co₂P, Zr₂Co, HfCo₂, FeGe, FeSi and Cr₃Si lay about 0.1 to 0.2 eV per atom above measured ones, but those of Pt's alloys with Cr or Fe (CrPt₃, FePt, FePt₃ and Fe₃Pt) lay about as far below.", "In square sheets of Fe in tetrahedra, r²SCAN gives moments that are too large, and often a gap. Real crystals with such sheets are mostly metals, with smaller moments or, as in FeSe and LiFeAs, no magnetic order.", "r²SCAN can give a metal moments that are too large, or that the real one lacks, and can choose the wrong order."], "caution": "Some of these results are doubtful; see the notes after them.", "structure": {"cell": {"a": 3.625, "b": 3.555, "c": 6.409, "beta": 92.28}, "sites": [["Fe", "2e", 0.2228, 0.25, 0.0085], ["Rh", "2e", 0.7591, 0.25, 0.6371], ["As", "2e", 0.7349, 0.25, 0.2644]], "relaxed_in": "r²SCAN", "before_relaxation": {"source": "a guess, made by putting other elements into another crystal's structure, and relaxing or resizing it with learned potentials", "space_group": "P4/nmm", "origin_choice": 2, "cell": {"a": 3.632, "c": 6.25}, "sites": [["Fe", "2a", 0.75, 0.25, 0], ["Rh", "2c", 0.25, 0.25, 0.345], ["As", "2c", 0.25, 0.25, 0.7305]]}}, "values": {"formation_energy_eV_per_atom": -0.243, "energy_above_hull_meV_per_atom": 141, "cohesive_energy_eV_per_atom": 4.57, "band_gap_eV": 0.0, "states_at_fermi_level_per_eV_per_atom": 0.25, "unenhanced_sommerfeld_coefficient_mJ_per_K2_per_mol_of_atoms": 0.58, "density_g_per_cm3": 9.4, "volume_Å3_per_atom": 13.76, "magnetic_order": "antiferromagnetic", "kind_of_order_is_decided_in_this_method": true, "net_moment_μB_per_formula_unit": 0.0, "dimensions_of_bonding": 3, "is_polar": false, "nearest_neighbours_Å": {"Rh–As": 2.39, "Fe–Fe": 2.4}, "neighbours": {"Fe": "4 Fe (2 at 2.40 and 2 at 2.69 Å), 4 As (1 at 2.43, 1 at 2.46 and 2 at 2.50 Å) and 3 Rh (1 at 2.86 and 2 at 2.88 Å) [FeAs₄ tetrahedron, angles 91 to 122°]", "Rh": "5 As (1 at 2.39, 2 at 2.61 and 2 at 2.62 Å), 3 Fe (1 at 2.86 and 2 at 2.88 Å) and 4 Rh (2 at 3.08 and 2 at 3.09 Å)", "As": "5 Rh (1 at 2.39, 2 at 2.61 and 2 at 2.62 Å) and 4 Fe (1 at 2.43, 1 at 2.46 and 2 at 2.50 Å)"}, "lowest_mixture_of_other_formulas": [{"formula": "RhAs2", "space_group": "P2_1/c", "share_of_atoms": 0.444, "formation_energy_eV_per_atom": -0.568, "structure_is_from": "the Materials Project"}, {"formula": "Fe3Rh", "space_group": "P4/mmm", "share_of_atoms": 0.444, "formation_energy_eV_per_atom": -0.165, "structure_is_from": "Alexandria"}, {"formula": "Rh2As", "space_group": "Fm-3m", "share_of_atoms": 0.111, "formation_energy_eV_per_atom": -0.525, "structure_is_from": "the Materials Project"}], "energy_above_that_mixture_meV_per_atom": 141}, "notes_on_the_results": {"notes": ["The crystal's relaxation began in space group P4/nmm with 6 atoms in the primitive cell, and didn't keep that symmetry.", "Through its 4 As, Fe shares edges with 4 Fe and 4 Rh, and corners with 4 Fe (Fe–As–Fe 91 to 96°) and 12 Rh. Through its 5 As, Rh shares edges with 4 Fe and 8 Rh, and corners with 12 Fe and 4 Rh (Rh–As–Rh 152°).", "The formation energy is relative to ferromagnetic bcc Fe, fcc Rh and black As (not its usual form).", "Learned potentials relaxed some other structures of this formula and put them higher, and DFT didn't calculate them, so one may still be lower.", "Against the structure on which the magnetic orders were first compared, the lowest one's relaxation strains the crystal by up to 2.7% and shifts atoms by up to 0.11 Å.", "It has no gap, as the valence and conduction bands overlap, by at least 0.30 eV."]}, "run_times": {"relaxation_and_ground_state": ["The learned potential PET-OMat, first guess at the structure, which DFT may not use (6 atoms): 7 s on 4 vCPUs (AMD EPYC).", "r²SCAN single point, 9 runs: from 6 s (6 atoms, 128 k-points, spin-polarised) to 27 s (12 atoms, 256 k-points, spin-polarised, light settings) on 4 vCPUs (AMD EPYC), summing to 2.3 min.", "r²SCAN single point, 7 runs (spin-polarised): from 12 s (12 atoms, 256 k-points, light settings) to 22 s (12 atoms, 540 k-points) on 16 vCPUs (AMD EPYC), summing to 1.9 min.", "r²SCAN relaxation, 4 runs (spin-polarised): from 13 s (12 atoms, 256 k-points, 5 steps) to 29 s (12 atoms, 256 k-points, 7 steps) on 16 vCPUs (AMD EPYC), summing to 80 s.", "r²SCAN single point with band energies, 3 runs (12 atoms, 540 k-points, spin-polarised): from 19 s (bands at 45 k-points) to 31 s (bands at 378 k-points) on 16 vCPUs (AMD EPYC), summing to 74 s.", "Together these used 81 vCPU-minutes."]}}